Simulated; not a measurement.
{"formula": "RbFeF3", "space_group": "Cmmm", "property": "magnetic ground state among collinear orders", "method": {"name": "r²SCAN+U (U = 2.5 eV on Fe)", "program": "dft", "known_error": "On oxides and halides with a U in our tests, it told rightly whether a magnet has a net moment or is an antiferromagnet in 158 of 184, missed measured ordered moments by 0.3 μB on average, and gave an order to 10 of 11 that really have none. Its competing phases and elements may have used any of our builds. Put on one zero, their energies agreed within 0.13 meV per atom in nine of ten, but about one magnetic run in fifty ended in another state."}, "notes": ["The moments are spins alone, and a site's is that within a sphere whose radius is about 0.4 of its atom's shortest bond.", "In our tests on five chlorides and bromides, the gap in r²SCAN with a U was up to 1.5 eV too narrow. We have tested no fluoride, whose gap may be several eV too narrow.", "With a U, an order of the d orbitals can distort a crystal far more than it really does."], "caution": "Some of these results are doubtful; see the notes after them.", "structure": {"cell": {"a": 5.769, "b": 5.952, "c": 4.228}, "sites": [["Rb", "2a", 0, 0, 0], ["Fe", "2c", 0.5, 0, 0.5], ["F", "2b", 0.5, 0, 0], ["F", "4f", 0.25, 0.25, 0.5]], "relaxed_in": "r²SCAN+U (U = 2.5 eV on Fe)", "starting_structure": "a calculated one from the Materials Project"}, "values": {"magnetic_order": "antiferromagnetic", "kind_of_order_is_decided_in_this_method": true, "net_moment_μB_per_formula_unit": 0.0, "site_moments_μB": {"Fe": [3.49, -3.49]}, "list_of_orders": [{"order": "the ground state's order (spins opposed in all of the Fe–Fe pairs at 4.15 Å, all at 4.23 Å and none at 5.78 Å)", "energy_meV_per_magnetic_atom": -37}, {"order": "spins opposed in all of the Fe–Fe pairs at 4.15 Å, none at 4.23 Å and none at 5.78 Å", "energy_meV_per_magnetic_atom": -26}, {"order": "spins opposed in half of the Fe–Fe pairs at 4.15 Å, all at 4.23 Å and all at 5.78 Å", "energy_meV_per_magnetic_atom": -25}, {"order": "spins opposed in half of the Fe–Fe pairs at 4.15 Å, all at 4.23 Å and none at 5.78 Å", "energy_meV_per_magnetic_atom": -25}, {"order": "parallel spins", "energy_meV_per_magnetic_atom": 0}]}, "measured": ["Measured on RbFeF3 (phase not stated): saturation moment per atom 0.103 μB (1.46 K, weak spontaneous moment)."], "ground_state": {"method": "r²SCAN+U", "program": "dft", "energy_above_hull_meV_per_atom": 6}, "notes_on_the_results": {"notes": ["By their coarse meshes of k-points, the list's energies can be several meV off.", "The crystal's relaxation began in space group Pm-3m with 5 atoms in the primitive cell, and didn't keep that symmetry.", "The crystal lies 6 meV per atom above another structure of this formula, one built by analogy in space group I4/mcm.", "Spins are opposed in all of the Fe–Fe pairs at 4.14 Å and in all at 4.23 Å. The pairs that F bridges at over 140° are Fe–F–Fe at 4.14 Å (180°) and 4.23 Å (180°), all opposed.", "This is the lowest state found from eight collinear starts. The list's distances and energies, per Fe, are from rougher runs with fewer k-points, on the structure relaxed from parallel spins. With the two compared states relaxed and with the full k-points, this state lies 37 meV per Fe below parallel spins. The list leaves out further states, from −13.6 up.", "The electrons with a U may settle in several states, and this is the lowest that a search found in this cell. The orbitals with a U have less symmetry than the starting structure, and the atoms were free to follow. A run that starts from free atoms' orbitals, with high parallel spins, ends instead in a metal. That lies 207 meV per atom above the lowest state that a search of the orbitals finds, with both on a starting guess that a learned potential had relaxed and DFT hadn't."]}}